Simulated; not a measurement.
{"formula": "Ag3RuF8", "space_group": "C222", "property": "Bader charges", "method": {"name": "r²SCAN, with Bader's analysis of the density", "program": "our DFT code", "known_error": "In our tests on over 100 crystals, our DFT code's and VASP's mean charges of an element differed by 0.01 e in the median, and by about 0.3 e at most, in perchlorates, where our DFT code's match a calculation with all the electrons."}, "notes": ["Sites are numbered by element in the order of the structure's list, and are given only where an element's atoms differ by 0.05 e or more.", "A Bader charge is not an oxidation state: in a salt it's usually smaller, and in an alloy it also counts how the atoms share the space.", "Our own script averages the atoms' charges, and gives any maximum of the density on a bond between two like atoms of a non-metal or metalloid to those atoms.", "Electrons between the atoms, as in an electride, count as an atom's unless the density has a maximum there.", "The remaining notes are on the crystal's structure and ground state.", "Without a U, r²SCAN can turn an insulating oxide or halide with moments into a metal.", "r²SCAN can give a metal moments that are too large, or that the real one lacks, and can choose the wrong order."], "caution": "The crystal's structure or ground state is in some doubt; see the notes after the results.", "values": {"mean_charges_e": {"Ag": 0.9, "Ru": 2.33, "F": -0.63}, "charges_of_unlike_sites_e": {"Ag1": 0.95, "Ag2": 0.87, "F1": -0.69, "F2": -0.61, "F3": -0.6}, "mean_basin_volumes_Å3": {"Ag": 21.0, "Ru": 10.0, "F": 15.2}}, "structure": {"cell": {"a": 5.62, "b": 10.863, "c": 7.105}, "sites": [["Ag", "2a", 0, 0, 0], ["Ag", "4k", 0.25, 0.25, 0.7648], ["Ru", "2d", 0, 0, 0.5], ["F", "4g", 0, 0.1938, 0], ["F", "4h", 0, 0.1752, 0.5], ["F", "8l", 0.2317, 0.0069, 0.6939]], "relaxed_in": "r²SCAN", "starting_structure": "a calculated one from the Alexandria database"}, "ground_state": {"method": "r²SCAN", "program": "our DFT code", "energy_above_hull_meV_per_atom": 80, "magnetic_order": "antiferromagnetic"}, "notes_on_the_results": {"notes": ["The basins leave out 10% of the cell, where the density is under 0.001 electrons per bohr³.", "The remaining notes are on the crystal's structure and ground state.", "The ground state leaves out spin–orbit coupling, which is strong on Ru, and can change or remove the moments, and with them the order and any gap."]}, "run_times": {"this_property": ["Our DFT code, r²SCAN single point with Bader charges (24 atoms, 240 k-points, spin-polarised): 6.5 min on 16 vCPUs (AMD EPYC)."]}}